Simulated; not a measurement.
{"formula": "WFeB", "space_group": "Pnma", "property": "surface energy and work function", "of": {"face": "(2 1 0)", "termination": "B, with W at 0.19 Å beneath it as cut"}, "method": {"name": "r²SCAN on a slab", "program": "dft", "known_error": "In our r²SCAN tests on four faces of Fe and Ni, work functions were 0.25 to 1.0 eV too low, and Fe's mean surface energy matched measurement; other magnets' are untested."}, "notes": ["The slab was started in the crystal's magnetic order, and no other was tried at the face.", "The surface stress is rough: in our test on one face of a metal, it went from 0.8 to 1.9 N/m with the mesh and the thickness.", "The moments are sizes, for each element's outermost atoms, however deep those lie. Each is within a sphere whose radius is about 0.4 of its atom's shortest bond, so a change in that bond at the face changes the value by that alone.", "The slab is bare and stoichiometric. A learned potential (PET-OMat) chose its cut and starting positions, from which r²SCAN relaxed it. A reconstruction may have been missed, and no other thickness was tried.", "The values leave out spin–orbit coupling.", "The remaining notes are on the crystal's structure and ground state.", "r²SCAN puts the magnetic metals Cr, Fe and Co too low in energy beside many of their compounds, so one that has been made can seem unstable, most of all where that element is among its competing phases.", "r²SCAN can give a metal moments that are too large, or that the real one lacks, and can choose the wrong order."], "values": {"surface_energy_J_per_m2": 3.1, "work_function_eV": 4.94, "tensile_surface_stress_averaged_over_directions_N_per_m": 3.0, "outer_atoms_move_out_from_slab_middle_A": {"B": -0.07}, "moment_within_spheres_of_topmost_atoms_μB": {"Fe": 2.34}, "their_moment_within_spheres_in_the_crystal_μB": {"Fe": 2.0}}, "structure": {"cell": {"a": 5.798, "b": 3.145, "c": 6.884}, "sites": [["W", "4c", 0.0321, 0.25, 0.1695], ["Fe", "4c", 0.1398, 0.25, 0.5589], ["B", "4c", 0.2624, 0.25, 0.865]], "relaxed_in": "r²SCAN", "starting_structure": "a calculated one from the Materials Project", "slab": {"atoms": 60, "thickness_A": 10.7, "surface_cell": {"a": 6.88, "b": 8.55, "gamma": 90.0}}}, "ground_state": {"method": "r²SCAN", "program": "dft", "energy_above_hull_meV_per_atom": 14, "magnetic_order": "antiferromagnetic"}, "notes_on_the_results": {"notes": ["The cut breaks 20.4 W–Fe (2.58 to 2.77 Å), 17.0 W–W (2.84 to 3.15 Å), 13.6 Fe–B (2.14 to 2.25 Å), 13.6 W–B (2.33 to 2.39 Å) and 3.4 Fe–Fe (2.40 Å) bonds per nm², for the two new faces together."]}, "run_times": {"this_property": ["The learned potential PET-OMat, first guess at the structure, which DFT may not use (12 atoms): 11 s on 4 vCPUs (AMD EPYC).", "The learned potential PET-OMat, screening and relaxations of candidate slabs, 3 runs (at most 96 atoms): from 35 s (1 face) to 3.7 min (14 faces) on 16 vCPUs (AMD EPYC), summing to 4.9 min.", "r²SCAN relaxation in a fixed cell, 2 runs (spin-polarised, cell with vacuum): 49 s (24 atoms, 84 k-points, 6 steps) and 4.5 min (60 atoms, 30 k-points, 5 steps) on 16 vCPUs.", "r²SCAN single point, 2 runs (spin-polarised): 6 s (12 atoms, 1,736 k-points) and 8 s (60 atoms, 56 k-points, cell with vacuum) on one H100 GPU.", "r²SCAN single point, 2 runs (spin-polarised): 91 s (12 atoms, 1,800 k-points) and 15 min (24 atoms, 180 k-points, cell with vacuum) on 4 vCPUs (AMD EPYC).", "r²SCAN relaxation in a fixed cell (24 atoms, 72 k-points, spin-polarised, cell with vacuum, 5 steps): 65 s on 16 vCPUs (AMD EPYC).", "r²SCAN single point, 2 runs (spin-polarised): 42 s (12 atoms, 1,728 k-points) and 84 s (24 atoms, 144 k-points, cell with vacuum) on 16 vCPUs (AMD EPYC).", "Together these used 4.7 vCPU-hours and 14 s of an H100.", "These runs were for 3 cuts of its faces together."]}}